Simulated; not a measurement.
{"formula": "Y2RuIrGa4", "space_group": "Amm2", "property": "Mössbauer parameters", "of": {"nucleus": "99Ru"}, "method": {"name": "r²SCAN", "program": "dft", "known_error": "In our tests its isomer shifts missed 11 measured ones by 0.06 mm/s on average, of a range of 1.9."}, "notes": ["The parameters are for atoms at rest. Velocities are for the γ ray of 89.4 keV. The coupling is eQVzz, for the excited level's tabulated quadrupole moment Q of +231 mb (Stone, IAEA, INDC(NDS)-0833, 2021).", "The isomer shift is against Ru metal, from the density at the nucleus by a straight line that is fitted to the measured shifts of 11 sites. Four of those are complex ions, which we calculated in salts of our own choice. We haven't compared this nucleus's calculated couplings with measured ones.", "Spin–orbit coupling is left out, which can move the gradients at and beside Ir. In our tests it moved some heavy elements' by next to nothing, and Bi's in Bi₂Se₃ by over half."], "caution": "Some of these results are doubtful; see the notes after them.", "structure": {"cell": {"a": 6.721, "b": 4.276, "c": 10.151}, "sites": [["Y", "2a", 0, 0, 0], ["Y", "2b", 0.5, 0, 0.1582], ["Ru", "2a", 0, 0, 0.2822], ["Ir", "2b", 0.5, 0, 0.8735], ["Ga", "4c", 0.1939, 0, 0.7159], ["Ga", "4c", 0.3052, 0, 0.4382]], "relaxed_in": "r²SCAN", "starting_structure": "a calculated one from the Open Quantum Materials Database"}, "values": {"sites": {"Ru": {"isomer_shift_mm_per_s": -0.27, "quadrupole_coupling_mm_per_s": -0.2, "Vzz_1e21_V_per_m2": -2.53, "asymmetry": 0.6, "Vzz_axis": "along b"}}}, "ground_state": {"method": "r²SCAN", "program": "dft", "energy_above_hull_meV_per_atom": 54, "magnetic_order": "none"}, "notes_on_the_results": {"notes": ["At Ru, a coarser mesh of k-points changes the quadrupole coupling by 0.01 mm/s.", "By Löwdin's projections, Ru's d orbitals hold 7.55 electrons, and dxy + dx²−y² − (dxz + dyz)/2 − dz² is +0.02, with z along the axis of Vzz. These counts move charge from anions to cations, so they compare only between sites with like neighbours, and to about 0.03 electron. A positive imbalance makes Vzz more positive, but uneven p orbitals, which aren't counted, often outweigh it."]}, "run_times": {"this_property": ["r²SCAN single point with electric field gradients, 2 runs (8 atoms): 22 s (1,344 k-points) and 35 s (2,688 k-points) on 16 vCPUs (AMD EPYC).", "r²SCAN single point (8 atoms, 600 k-points): 48 s on 4 vCPUs (AMD EPYC).", "Together these used 18 vCPU-minutes."]}}